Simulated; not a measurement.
{"formula": "Ba2MnHfTe5", "space_group": "Cmc2_1", "property": "band gap", "method": {"name": "HSE06, without phonons or spin–orbit coupling", "program": "dft", "known_error": "In our tests on eight chalcogenides of divalent manganese, HSE06 missed the measured gap by 0.3 eV on average, and was about 1 eV too narrow in the one oxide."}, "notes": ["Whether the gap is direct is judged in the zone of the magnetic cell, which is twice as large as the crystal's primitive cell and folds its bands.", "HSE06 can hold up moments and open a false gap in a compound that is really a metal, as many with one d electron or a mixed valence are.", "HSE06 with spin–orbit coupling isn't set up here for magnets.", "Spin–orbit coupling, which is left out, may change this gap.", "The remaining notes are on the crystal's structure and ground state.", "r²SCAN+rVV10 can choose the wrong magnetic order, or give one to a crystal that really has none."], "caution": "The crystal's structure or ground state is in some doubt; see the notes after the results.", "values": {"band_gap_eV": 0.8, "gap_type": "indirect", "least_direct_gap_eV": 0.9, "band_gap_with_spin_orbit_eV": null}, "structure": {"cell": {"a": 4.433, "b": 19.961, "c": 13.895}, "sites": [["Ba", "4a", 0, 0.1248, 0], ["Ba", "4a", 0, 0.1145, 0.3745], ["Mn", "4a", 0, 0.433, 0.1248], ["Hf", "4a", 0, 0.2045, 0.7059], ["Te", "4a", 0, 0.06, 0.735], ["Te", "4a", 0, 0.3018, 0.0601], ["Te", "4a", 0, 0.2879, 0.3434], ["Te", "4a", 0, 0.3469, 0.6902], ["Te", "4a", 0, 0.4998, 0.9605]], "relaxed_in": "r²SCAN+rVV10", "starting_structure": "a calculated one from the Alexandria database"}, "ground_state": {"method": "r²SCAN+rVV10", "program": "dft", "energy_above_hull_meV_per_atom": 38, "band_gap_eV": 0.47, "band_gap_with_spin_orbit_eV": 0.3, "magnetic_order": "antiferromagnetic"}, "notes_on_the_results": {"notes": ["The remaining notes are on the crystal's structure and ground state.", "The crystal's relaxation moved far from the starting structure.", "The ground state's band edges weren't searched for again with spin–orbit coupling, so its gap with that may be too wide."]}, "run_times": {"this_property": ["HSE06 single point with band energies, 2 runs (36 atoms, 4 k-points, bands at 1 k-point, spin-polarised): 84 to 89 s each on 32 vCPUs (Intel Xeon).", "PBEsol+U single point, 2 runs (36 atoms, 4 k-points, spin-polarised): 50 to 76 s each on 4 vCPUs (Intel Xeon).", "PBEsol+U search for the lowest filling of the orbitals (36 atoms, 4 k-points, spin-polarised, light settings): 2.1 min on 4 vCPUs (Intel Xeon).", "Together these used 1.8 vCPU-hours."]}}